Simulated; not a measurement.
{"formula": "RhGa2Sn", "space_group": "Cmcm", "property": "Bader charges", "method": {"name": "r²SCAN, with Bader's analysis of the density", "program": "our DFT code", "known_error": "In our tests on over 100 crystals, our DFT code's and VASP's mean charges of an element differed by 0.01 e in the median, and by about 0.3 e at most, in perchlorates, where our DFT code's match a calculation with all the electrons."}, "notes": ["A Bader charge is not an oxidation state: in a salt it's usually smaller, and in an alloy it also counts how the atoms share the space.", "Our own script averages the atoms' charges, and gives any maximum of the density on a bond between two like atoms of a non-metal or metalloid to those atoms.", "Electrons between the atoms, as in an electride, count as an atom's unless the density has a maximum there.", "The values leave out spin–orbit coupling.", "The remaining notes are on the crystal's structure and ground state.", "r²SCAN puts grey tin, the reference for Sn, about 0.1 eV per atom too far below white tin, the metal (against the real difference in Mehl et al., arXiv:2010.07168). So a metal's formation energy can be about 0.1 eV too high for each Sn atom, as our fit to measured intermetallics also finds, with a wide scatter. That changes its energy above the hull only where elemental Sn is a competing phase."], "values": {"mean_charges_e": {"Rh": -0.97, "Ga": 0.2, "Sn": 0.58}, "mean_basin_volumes_Å3": {"Rh": 19.0, "Ga": 15.8, "Sn": 19.6}}, "structure": {"cell": {"a": 3.769, "b": 9.047, "c": 8.238}, "sites": [["Rh", "4c", 0, 0.2158, 0.25], ["Ga", "8f", 0, 0.3584, 0.5399], ["Sn", "4c", 0, 0.9275, 0.25]], "relaxed_in": "r²SCAN", "starting_structure": "a calculated one from the Alexandria database"}, "ground_state": {"method": "r²SCAN", "program": "our DFT code", "energy_above_hull_meV_per_atom": 103, "magnetic_order": "none"}, "run_times": {"this_property": ["Our DFT code, r²SCAN single point with Bader charges (8 atoms, 640 k-points): 42 s on 4 vCPUs (Intel Xeon)."]}}